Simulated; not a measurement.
{"formula": "Y7Al", "space_group": "Fm-3m", "property": "orbital make-up of the electronic states", "method": {"name": "r²SCAN, with Löwdin's projections of the states", "program": "our DFT code", "known_error": "In our tests on 61 crystals, our DFT code and VASP agreed within 0.05 eV on a centre and 1 point on a share nine times in ten, but another choice of orbitals often changes a share by 10 to 60% of itself, and typically moves a centre by 0.1 eV, or by 0.3 for an early metal's d and 0.7 for a metal's p."}, "notes": ["Our DFT code projects the states on free atoms' orbitals, made orthogonal by Löwdin's method, and our own script averages over energy, so counts and shares are approximate.", "A shell's centre is the mean energy of the middle 80% of its filled states, over all its element's atoms, and its marks are the means around their 10% and 90% points. Its count includes its share of the bonds, so a formally empty shell has one too.", "Energies are from the Fermi level, and states are counted down to −17 eV. A shell may have gaps between its marks, so its centre is a mean and needn't be a level. Weight in a distant band can pull a mark far out, and the centre too.", "Densities of states are of both spins, and are converged to about 5%, except beside narrow peaks and in dips. Those at the Fermi level are averaged over about 0.1 eV, so beside a steep edge they take in its tail.", "The rest of the states lies in shells that aren't named, such as most elements' outer s, or in no orbital, as between the atoms. Most metals' empty p shells aren't projected on, so their neighbours' counts and shares take in part of that weight.", "The d shell of Y is wide enough to take in part of the neighbours' states, so its weight in the filled states and at the Fermi level can be too high."], "structure": {"cell": {"a": 9.948}, "sites": [["Y", "4a", 0, 0, 0], ["Y", "24d", 0, 0.25, 0.25], ["Al", "4b", 0.5, 0.5, 0.5]], "relaxed_in": "r²SCAN", "starting_structure": "a calculated one from the Alexandria database"}, "values": {"filled_shells": {"Y 4d": {"electrons_per_atom": 2.0, "centre_eV": -0.91, "lower_mark_eV": -2.3, "upper_mark_eV": -0.2}, "Al 3p": {"electrons_per_atom": 2.6, "centre_eV": -1.46, "lower_mark_eV": -3.0, "upper_mark_eV": -0.2}}, "states_at_the_fermi_level_per_eV_per_atom": 0.69, "mean_states_per_eV_per_atom_in_ranges_from_the_fermi_level": {"−1.5 to 0 eV": 1.13, "−0.3 to 0 eV": 1.76, "0 to 0.3 eV": 0.62, "0 to 1.5 eV": 1.33}, "shares_at_the_fermi_level_percent": {"Y 4d": 84, "Al 3p": 7, "the rest": 8}, "states_at_the_fermi_level_per_eV_per_atom_of_its_element": {"Y 4d": 0.67, "Al 3p": 0.41}}, "ground_state": {"method": "r²SCAN", "program": "our DFT code", "energy_above_hull_meV_per_atom": 140, "magnetic_order": "none"}, "notes_on_the_results": {"notes": ["Within 1.5 eV of the Fermi level the density of states, per eV and atom and averaged over about 0.1 eV, is highest (2.15) at +0.45 eV. Within 1.5 eV of the Fermi level it is lowest (0.51) at +0.10 eV."]}, "run_times": {"this_property": ["Our DFT code, r²SCAN single point with density of states (8 atoms, 6×6×6 k-mesh, 12×12×12 k-mesh for the density of states): 36 s on 4 vCPUs (Intel Xeon)."]}}